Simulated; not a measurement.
{"formula": "RbLi2AcI6", "space_group": "R-3", "property": "relaxed structure and formation energy", "method": {"name": "r²SCAN+rVV10", "program": "our DFT code", "known_error": "On compounds with a large volume per atom in our tests, it missed measured formation enthalpies by 0.06 eV per atom and volumes by 1.7% on average. Its competing phases and elements may have used any of our builds."}, "notes": ["A learned potential took the relaxation's first steps, and DFT finished it. No distortion of lower symmetry was looked for, except any that an order of spins or orbitals brings, so the crystal may be unstable against one.", "The values with spin–orbit coupling rest on a further run, with no atom moved. All the others leave it out. In our tests on six compounds, our DFT code and VASP differed by 0.01 eV per atom on average in the coupling's effect on the formation energy.", "The formation energy is relative to bcc Rb, bcc Li, fcc Ac and solid I₂.", "Our list of phases has no other structure of this formula, so none was compared.", "Actinium has no stable isotope, so this crystal is radioactive.", "The gap of a halide in r²SCAN+rVV10 is typically 25 to 35% too narrow, by our tests.", "With spin–orbit coupling a gap in r²SCAN+rVV10 is usually too narrow, so it needn't be nearer the real one than the gap without."], "values": {"formation_energy_eV_per_atom": -1.568, "energy_above_hull_meV_per_atom": 74, "cohesive_energy_eV_per_atom": 3.23, "band_gap_eV": 4.28, "gap_is_direct": false, "least_direct_gap_eV": 4.46, "density_g_per_cm3": 4.03, "volume_Å3_per_atom": 44.87, "magnetic_order": "none", "formation_energy_with_spin_orbit_eV_per_atom": -1.552, "band_gap_with_spin_orbit_eV": 3.93, "least_direct_gap_with_spin_orbit_eV": 4.23, "dimensions_of_bonding": 3, "is_polar": false, "nearest_neighbours_Å": {"Li–I": 3.0, "Ac–I": 3.25, "Rb–I": 3.62}, "neighbours": {"Rb": "6 I at 3.62 Å", "Li": "6 I (3 at 3.00 and 3 at 3.10 Å) [LiI₆ octahedron, angles 86 to 94°]", "Ac": "6 I at 3.25 Å [AcI₆ octahedron, angles 86 to 94°]", "I": "2 Li at 3.00 and 3.10 Å, 1 Ac at 3.25 Å and 1 Rb at 3.62 Å"}, "lowest_mixture_of_other_formulas": [{"formula": "LiI", "space_group": "Fm-3m", "share_of_atoms": 0.4, "formation_energy_eV_per_atom": -1.365, "structure_is_from": "the Materials Project"}, {"formula": "Rb2AcI5", "space_group": "Pnma", "share_of_atoms": 0.4, "formation_energy_eV_per_atom": -1.816, "structure_is_by_analogy": true}, {"formula": "AcI3", "space_group": "P6_3/m", "share_of_atoms": 0.2, "formation_energy_eV_per_atom": -1.845, "structure_is_by_analogy": true}], "energy_above_that_mixture_meV_per_atom": 74}, "structure": {"cell": {"a": 7.725, "c": 26.045}, "sites": [["Rb", "3a", 0, 0, 0], ["Li", "6c", 0, 0, 0.1683], ["Ac", "3b", 0, 0, 0.5], ["I", "18f", 0.0053, 0.3571, 0.4325]], "relaxed_in": "r²SCAN+rVV10", "before_relaxation": {"source": "a calculated one from the Alexandria database", "space_group": "R-3", "cell": {"a": 7.805, "c": 26.995}, "sites": [["Rb", "3a", 0, 0, 0], ["Li", "6c", 0, 0, 0.1689], ["Ac", "3b", 0, 0, 0.5], ["I", "18f", 0.0019, 0.354, 0.4348]]}}, "notes_on_the_results": {"notes": ["The hull is built from a list of measured and predicted phases of these elements, in the same method. Most of those were relaxed by a learned potential and then loosely by DFT, which in a few left the potential's cell as it was. Where a further search of such a phase's structure and magnetic order ended lower and lowers the hull, that result counts.", "Through its 6 I, Li shares edges with 3 Li and 3 Ac. Through its 6 I, Ac shares edges with 6 Li. That count leaves out Rb.", "No moments survive from a start with parallel spins.", "The band gap is indirect, from Γ to the zone-boundary point k = (0, 0.5, 1). The least direct gap lies at a point near k = (0.33, 0.33, 0). Here k is in the reciprocal axes of the conventional cell."]}, "run_times": {"relaxation_and_ground_state": ["The learned potential PET-MAD, first guess at the structure, which DFT may not use (10 atoms): 9 s on 4 vCPUs (Intel Xeon).", "Our DFT code, r²SCAN+rVV10 single point, 2 runs (10 atoms): 58 s (16 k-points) and 60 s (25 k-points, spin-polarised) on 4 vCPUs (Intel Xeon).", "Our DFT code, r²SCAN+rVV10 relaxation, 2 runs (10 atoms): 38 s (100 k-points, 2 steps) and 2.1 min (25 k-points, 10 steps) on 16 vCPUs (Intel Xeon).", "Our DFT code, r²SCAN+rVV10 single point with band energies, 2 runs (10 atoms, 25 k-points): 19 s (bands at 56 k-points) and 22 s (bands at 53 k-points) on 16 vCPUs (Intel Xeon).", "Our DFT code, r²SCAN+rVV10+SOC single point with band energies, 2 runs (10 atoms, 16 k-points): 87 s (bands at 11 k-points) and 11 min (with a search for the band edges over many further k-points) on 16 vCPUs (Intel Xeon).", "Together these used 4.3 vCPU-hours."]}}